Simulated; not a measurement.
{"formula": "Li2AgNpS4", "space_group": "P2/m", "property": "plasma frequency and Fermi velocity", "method": {"name": "r²SCAN", "program": "The DFT code and BoltzTraP2 26.3.1", "known_error": "In our tests on 28 metals, its plasma frequencies missed the measured ones by 13% in the median and were mostly too high, most of all in the magnets Fe and FeSn, at 1.7 and 2.6 times the measured."}, "notes": ["BoltzTraP2 interpolated the bands from 2755 irreducible k-points. The sums over the Fermi surface are at 300 K, without spin–orbit coupling. The plasma frequency is Drude's, unscreened. All electrons are taken to have one mean free path λ, which isn't calculated. Correlations that make electrons heavier are left out.", "In reality an actinide's 5f bands are much changed by spin–orbit coupling and by correlation, which are left out, so these figures are only a rough guide wherever those bands reach the Fermi level.", "These are the figures of the magnetic order that is given, and can change much with that order.", "The remaining notes are on the crystal's structure and ground state.", "A partly filled 5f shell has several states in r²SCAN, and a calculation can end in one that is up to 0.1 eV per atom above the lowest, with another gap and another ranking of the magnetic orders.", "The ground state's moments on neptunium are the spins alone, without the orbital moments that spin–orbit coupling brings. The real moments on neptunium, and their order, may be quite different, or they may vanish.", "r²SCAN puts the filled 5f levels of neptunium too high and the empty ones too low, which can close a gap, and then makes its magnetic order unreliable.", "r²SCAN can give a metal moments that are too large, or that the real one lacks, and can choose the wrong order."], "caution": "Some of these results are doubtful; see the notes after them.", "values": {"plasma_frequency_eV": 1.28, "rms_fermi_velocity_1e5_m_per_s": 2.33, "resistivity_times_mean_free_path_1e-16_ohm_m2": 76.5, "lowest_plasma_frequency_eV": 1.1, "highest_plasma_frequency_eV": 1.54, "resistivity_times_mean_free_path_along_best_axis_1e-16_ohm_m2": 60.5, "resistivity_times_mean_free_path_along_worst_axis_1e-16_ohm_m2": 91.0, "spin_polarisation_of_current_percent": 76}, "structure": {"cell": {"a": 6.272, "b": 3.935, "c": 6.514, "beta": 107.56}, "sites": [["Li", "1a", 0, 0, 0], ["Li", "1e", 0.5, 0.5, 0], ["Ag", "1f", 0, 0.5, 0.5], ["Np", "1g", 0.5, 0, 0.5], ["S", "2m", 0.2657, 0, 0.7605], ["S", "2n", 0.2523, 0.5, 0.253]], "relaxed_in": "r²SCAN", "starting_structure": "a calculated one from the Alexandria database"}, "ground_state": {"method": "r²SCAN", "program": "dft", "energy_above_hull_meV_per_atom": 64, "magnetic_order": "ferromagnetic", "kind_of_order_is_decided_in_this_method": false}, "notes_on_the_results": {"notes": ["The plasma frequency is 1.54 eV at 13° from a, 1.16 along b and 1.10 at 13° from the normal to the ab plane, with a root mean square of 1.28.", "The resistivity times λ is 60.5 × 10⁻¹⁶ Ω m² at 19° from a, 85.6 along b and 91.0 at 19° from the normal to the ab plane, with a harmonic mean of 76.5.", "The mean plasma frequency is 1.20 eV for the majority spin and 0.45 eV for the minority spin, which add in squares. In these sums the two spins have 0.18 and 0.04 states per eV and atom, with root-mean-square velocities of 2.44 and 1.82 × 10⁵ m/s. With one relaxation time, the current's spin polarisation is 76%, in favour of the majority spin.", "In this method it has few carriers, whose number rests on a slight overlap of the bands, so these figures are only rough.", "The remaining notes are on the crystal's structure and ground state.", "The magnetic order is undecided, since the lowest states are too close to rank with confidence."]}, "run_times": {"this_property": ["r²SCAN single point with band energies, 11 runs (8 atoms, 640 k-points, spin-polarised): from 65 s (bands at 497 k-points) to 2.3 min (bands at 689 k-points) on 16 vCPUs, summing to 17 min.", "BoltzTraP2, band interpolation and Boltzmann transport, 4 runs (8 atoms, 6 bands): from 3 s (138 irreducible k-points) to 37 s (2,755 irreducible k-points) on 4 vCPUs (AMD EPYC), summing to 48 s.", "Together these used 4.7 vCPU-hours."]}}